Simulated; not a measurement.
{"formula": "HoVO4", "space_group": "I4_1/amd", "property": "relaxed structure and ground state", "method": {"name": "PBE0", "program": "our DFT code", "in_general": "The crystal is relaxed with density functional theory in our DFT code, a plane-wave PAW code, using PBE0, a hybrid functional with a quarter of exact exchange, with spin. DFT starts from a learned potential's guess (PET-MAD or PET-OMat) where that lies near the starting structure, and from the starting structure too where the guess goes far. A few collinear magnetic orders are tried wherever a moment survives, and the relaxation keeps the starting symmetry unless such an order lowers it. All this is at 0 K, for perfectly ordered crystals, without zero-point energy, spin–orbit coupling, a Hubbard U or long-range dispersion forces. Here r²SCAN relaxes each crystal first and searches its magnetic orders. PBE0 then relaxes it again on a coarser k-mesh, and its energy is corrected to the usual mesh by the change that r²SCAN shows between the two. In HSE06, where we tested it, that leaves an error of about 2 meV per atom in an insulator, and up to 20 in a metal. Where both functionals give a crystal no moments and a gap of over 0.15 eV, and r²SCAN shows that the coarser mesh displaces its structure, that is corrected in the same way.", "caveats": ["Holding 4f in the core can leave false steps in formation energy against La and Lu, which keep it in the valence. We haven't measured them in PBE0. A frozen 4f shell overstates the lanthanides' contraction. In our r²SCAN tests against measured cells, insulators' volumes were typically 2% too large with Pr or Nd and 1 to 2% too small with Dy to Tm, against 0.5% too large with Y, La or Lu.", "Our PAW files hold the 4f electrons of Ho in the core, as those of a trivalent ion, so its 4f moments and levels are left out unless a method treats that shell by name."]}, "notes": ["Ho is calculated as trivalent, with its 4f electrons held in the core, so their moment and levels are left out. Its PAW file is pslibrary's, regenerated by Quantum ESPRESSO 7.5's atomic code with an added f projector that was set by agreement with VASP.", "Holding 4f in the core can leave false steps in formation energy against La and Lu, which keep it in the valence. We haven't measured them in PBE0. A frozen 4f shell overstates the lanthanides' contraction. In our r²SCAN tests against measured cells, insulators' volumes were typically 2% too large with Pr or Nd and 1 to 2% too small with Dy to Tm, against 0.5% too large with Y, La or Lu."], "values": {"volume_Å3_per_atom": 13.07, "density_g_per_cm3": 5.93, "band_gap_eV": 5.35, "least_direct_gap_eV": 5.35, "magnetic_order_without_4f_moments": "none"}, "structure": {"origin_choice": 2, "cell": {"a": 7.093, "c": 6.235}, "sites": [["Ho", "4a", 0, 0.75, 0.125], ["V", "4b", 0, 0.25, 0.375], ["O", "16h", 0, 0.0664, 0.2012]], "relaxed_in": "PBE0", "starting_structure": "a measured one from the Crystallography Open Database", "before_relaxation": {"space_group": "I4_1/amd", "origin_choice": 2, "cell": {"a": 7.121, "c": 6.293}, "sites": [["Ho", "4a", 0, 0.75, 0.125], ["V", "4b", 0, 0.25, 0.375], ["O", "16h", 0, 0.064, 0.203]]}}, "measured": ["Measured at an unlisted temperature: a = 7.121 Å and c = 6.293 Å (Fuess and Kallel, Journal of Solid State Chemistry 5, 11, 1972; COD 1526061). The relaxed volume is 1.7% smaller. In the measured cell, the relaxed fractional coordinates put every atom within 0.03 Å of its measured place."], "notes_on_the_results": {"notes": ["Relaxed HoVO₄: space group I4_1/amd, 12 atoms in the primitive cell, 13.07 Å³ per atom, 5.93 g/cm³", "Neighbours: Ho has 8 O (4 at 2.29 and 4 at 2.42 Å) [distorted HoO₈ triangular dodecahedron]. V has 4 O at 1.69 Å [VO₄ tetrahedron, angles 100 to 114°]. O has 1 V at 1.69 Å and 2 Ho at 2.29 and 2.42 Å. The shortest Ho–V distance is 3.12 Å, Ho–Ho 3.87 Å and V–V 3.87 Å.", "Formation energy: −3.186 eV per atom, from hcp Ho (space group P6_3/mmc, with weak ferrimagnetic 5d moments in PBE0), bcc V (space group Im-3m) and O₂ molecules.", "Magnetism: no moments. Ho's 4f moment is left out, since its 4f electrons are held in the core.", "r²SCAN had relaxed the crystal to 13.09 Å³ per atom.", "Band gap (PBE0): 5.35 eV, direct, at Γ. On this structure r²SCAN's gap is 3.43 eV, and direct."]}, "run_times": {"this_calculation": ["Our DFT code, r²SCAN single point, 4 runs (12 atoms): from 4 s (3×3×3 k-mesh) to 13 s (256 k-points) on 4 vCPUs (AMD EPYC), summing to 33 s.", "Our DFT code, r²SCAN relaxation (12 atoms, 4×4×4 k-mesh, 6 steps): 9 s on 4 vCPUs (AMD EPYC).", "Our DFT code, PBE0 relaxation (12 atoms, 3×3×3 k-mesh, 4 steps): 41 s on 16 vCPUs (AMD EPYC).", "Our DFT code, r²SCAN single point with band energies, 3 runs (12 atoms, 4×4×4 k-mesh): from 6 s (bands at 9 k-points) to 9 s (bands at 10 k-points) on 4 vCPUs, summing to 24 s.", "Our DFT code, PBE0 single point with band energies (12 atoms, 32 k-points, bands at 1 k-point): 23 s on 16 vCPUs (AMD EPYC).", "Together these used 21 vCPU-minutes."]}}